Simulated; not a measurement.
{"formula": "Sr2IrZn3Ga4", "space_group": "P-4m2", "property": "electric field gradients and quadrupole couplings", "method": {"name": "r²SCAN", "program": "dft", "known_error": "These runs use's own PAW data, which differ from the ground state's."}, "notes": ["The gradients are for atoms at rest. Vzz is the tensor's principal value of largest size. A coupling is the size of eQVzz/h, for the isotope's tabulated quadrupole moment Q (Stone, IAEA, INDC(NDS)-0833, 2021). A site's number counts its element's sites in the structure's order.", "Spin–orbit coupling is left out, which can move the gradients at and beside Ir. In our tests it moved some heavy elements' by next to nothing, and Bi's in Bi₂Se₃ by over half."], "caution": "Some of these results are doubtful; see the notes after them.", "structure": {"cell": {"a": 4.291, "c": 10.743}, "sites": [["Sr", "2g", 0, 0.5, 0.2477], ["Ir", "1a", 0, 0, 0], ["Zn", "1b", 0.5, 0.5, 0], ["Zn", "2g", 0, 0.5, 0.635], ["Ga", "1c", 0.5, 0.5, 0.5], ["Ga", "1d", 0, 0, 0.5], ["Ga", "2g", 0, 0.5, 0.8767]], "relaxed_in": "r²SCAN", "starting_structure": "a calculated one from the Alexandria database"}, "values": {"sites": {"Sr": {"Vzz_1e21_V_per_m2": 0.98, "asymmetry": 0.99, "isotope": "87Sr", "quadrupole_coupling_size_MHz": 7.26, "highest_NQR_line_MHz": 1.11}, "Ir": {"Vzz_1e21_V_per_m2": -7.23, "asymmetry": 0.0, "Vzz_axis": "along c", "isotope": "191Ir", "quadrupole_coupling_size_MHz": 143, "highest_NQR_line_MHz": 71.3}, "Zn1": {"Vzz_1e21_V_per_m2": 2.26, "asymmetry": 0.0, "isotope": "67Zn", "quadrupole_coupling_size_MHz": 6.67, "highest_NQR_line_MHz": 2.0}, "Zn2": {"Vzz_1e21_V_per_m2": 0.52, "asymmetry": 0.45, "isotope": "67Zn", "quadrupole_coupling_size_MHz": 1.54, "highest_NQR_line_MHz": 0.447}, "Ga1": {"Vzz_1e21_V_per_m2": -6.42, "asymmetry": 0.0, "isotope": "69Ga", "quadrupole_coupling_size_MHz": 26.5, "highest_NQR_line_MHz": 13.3}, "Ga2": {"Vzz_1e21_V_per_m2": -6.08, "asymmetry": 0.0, "isotope": "69Ga", "quadrupole_coupling_size_MHz": 25.1, "highest_NQR_line_MHz": 12.6}, "Ga3": {"Vzz_1e21_V_per_m2": -4.65, "asymmetry": 0.74, "isotope": "69Ga", "quadrupole_coupling_size_MHz": 19.2, "highest_NQR_line_MHz": 10.5}}}, "ground_state": {"method": "r²SCAN", "program": "dft", "energy_above_hull_meV_per_atom": 60, "magnetic_order": "none"}, "notes_on_the_results": {"notes": ["At Ir, a coarser mesh of k-points changes the gradient by 8%.", "By Löwdin's projections in the DFT code, Ir's d orbitals hold 8.17 electrons, and dxy + dx²−y² − (dxz + dyz)/2 − dz² is −0.15, with z along the axis of Vzz. These counts move charge from anions to cations, so they compare only between sites with like neighbours, and to about 0.03 electron. A positive imbalance makes Vzz more positive, but uneven p orbitals, which aren't counted, often outweigh it.", "The gradient at Ir is less sure than the known error says.", "At Sr, Zn1, Zn2, Ga1, Ga2 and Ga3, a coarser mesh of k-points may change the gradient by up to a quarter, or by 0.04 × 10²¹ V/m² where it is small.", "Where the asymmetry is near 1, Vzz's sign and axis say little."]}, "run_times": {"this_property": ["r²SCAN single point with electric field gradients (10 atoms, 1,960 k-points): 2.4 min on 4 vCPUs (Intel Xeon).", "r²SCAN single point with electric field gradients on a coarser k-mesh as a check (10 atoms, 968 k-points): 58 s on 4 vCPUs (Intel Xeon).", "r²SCAN single point (10 atoms, 432 k-points): 31 s on 4 vCPUs (AMD EPYC).", "Together these used 16 vCPU-minutes."]}}